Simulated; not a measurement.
{"material": "amorphous Ge₀.₉Si₀.₁O₂ on 4H-SiC", "family": "amorphous insulators on GaN and silicon carbide", "design": {"channel": "4H-SiC", "host": "Ge", "guest": "Si", "share": 0.1, "nitrogen": 0}, "what": "one cell of amorphous Ge₀.₉Si₀.₁O₂", "formula": "Ge34O76Si4", "method": "Quenched from the melt with the learned potential PET-MAD, which also gave the vibrations, and relaxed with its cell in r²SCAN (our DFT code). The gap with vibrations is from one snapshot, so its difference from the gap at rest is noisy. A gap is at Γ. It passes over one filled level for every 20 anions, and up to as many empty ones that are spread over fewer than ten atoms. The optical permittivity is from r²SCAN in VASP.", "check_against_measurements": {"summary": "Barriers for holes were compared with 18 photoemission values from three groups, mostly of simple oxides on GaN. A change of insulator within one group's values was 0.63 eV off, against 1.03 eV for predicting no change, but among the metal oxides alone it was hardly better than predicting no change. Barriers for electrons failed the same check (1.6 eV off, no better than no change), and oxynitrides, the interface's own dipole and the other properties are unchecked.", "properties": {"barrier for holes": {"bar": "missed, with an error in a change of 0.63 eV, where 0.5 was allowed and predicting no change gives 1.03", "least_change_taken_as_resolved": "0.65 eV"}}, "failed": {"barrier for electrons": "an error in a change of 1.63 eV, against a bar of 0.50 and 1.60 for predicting no change"}}, "known_limit": "Against 12 measured cases on GaN and SiC, ten of this method's conduction edges were within about 0.8 eV, as often high as low. MgO's was about 3 eV too low, and that of an oxide of Al and Ti 1.5 eV too high. So a change in the barrier for electrons between insulators was no better than predicting none.", "caveats": ["By our own rule, a cell is partly crystallised if its cations' strongest Bragg peak is over half a perfect crystal's. Glassy ones have 0.15 to 0.4 of it, and some lie between.", "The hybrid's gaps of these glasses can miss those of real films by about 2 eV either way. Silica's is 9.9 eV against a measured 8.9 (Afanas'ev and Stesmans, 2000), and MgO's barriers on GaN are 2.3 eV for holes and 0.1 for electrons, against a measured 1.2 and 2.8 (Supardan and colleagues, 2019)."], "quench_ps": 14.4, "partly_crystallised": false, "density_g_cm3": 3.383, "optical_permittivity_zz": 2.454, "gap_ev": {"r2scan": 4.123, "hse06": 5.352, "dielectric_dependent_pbe0": 7.83, "dielectric_dependent_pbe0_with_vibrations": 7.418}, "cations": {"Ge": {"anions_around": 4.0, "median_bond_angstrom": 1.747}, "Si": {"anions_around": 4.0, "median_bond_angstrom": 1.625}}, "largest_force_left_ev_angstrom": 0.021, "structure_from_learned_potential": {"lattice_angstrom": [[12.282, 0.0, 0.0], [0.0, 12.282, 0.0], [0.0, 0.0, 12.282]], "sites_fractional": [["Si", 0.6392, 0.2226, 0.1318], ["Ge", 0.7433, 0.2575, 0.6828], ["Ge", 0.2385, 0.0867, 0.1657], ["Ge", 0.2118, 0.8655, 0.0184], ["Ge", 0.5988, 0.0028, 0.4657], ["O", 0.3332, 0.4204, 0.532], ["O", 0.7236, 0.3261, 0.1492], ["O", 0.3593, 0.6249, 0.8792], ["Ge", 0.3237, 0.6403, 0.7419], ["O", 0.366, 0.3268, 0.1417], ["O", 0.5854, 0.5676, 0.9265], ["O", 0.9219, 0.9751, 0.5823], ["Ge", 0.733, 0.0163, 0.2354], ["O", 0.9117, 0.3695, 0.5195], ["O", 0.4529, 0.2629, 0.4163], ["O", 0.4247, 0.0836, 0.7373], ["O", 0.0702, 0.8662, 0.2536], ["O", 0.4224, 0.5184, 0.072], ["O", 0.8917, 0.2295, 0.2951], ["Ge", 0.9299, 0.1039, 0.6422], ["O", 0.8579, 0.7627, 0.5689], ["Ge", 0.806, 0.892, 0.5969], ["Ge", 0.9288, 0.8595, 0.2406], ["Ge", 0.8699, 0.4881, 0.4512], ["O", 0.6838, 0.3293, 0.3705], ["O", 0.2313, 0.9842, 0.671], ["O", 0.1056, 0.775, 0.9848], ["O", 0.7187, 0.1181, 0.1374], ["O", 0.8054, 0.1581, 0.6038], ["Ge", 0.5479, 0.3177, 0.3279], ["O", 0.8697, 0.9877, 0.2675], ["Ge", 0.4145, 0.2395, 0.0408], ["Ge", 0.7725, 0.7939, 0.8237], ["O", 0.8948, 0.8269, 0.1049], ["O", 0.8541, 0.4578, 0.3118], ["O", 0.7003, 0.6927, 0.7566], ["O", 0.2763, 0.8599, 0.378], ["Si", 0.4096, 0.7753, 0.1499], ["O", 0.6614, 0.0555, 0.3496], ["Si", 0.4025, 0.4472, 0.18], ["O", 0.7992, 0.523, 0.8766], ["Ge", 0.0276, 0.8261, 0.8774], ["O", 0.0289, 0.9642, 0.9155], ["Ge", 0.2921, 0.1105, 0.6865], ["Ge", 0.2368, 0.2833, 0.8733], ["O", 0.6895, 0.9044, 0.1562], ["O", 0.7085, 0.8014, 0.951], ["O", 0.6791, 0.3282, 0.5792], ["O", 0.2873, 0.7795, 0.1014], ["Ge", 0.0328, 0.2526, 0.2648], ["Ge", 0.1503, 0.8018, 0.3529], ["O", 0.8802, 0.7646, 0.3359], ["O", 0.3258, 0.7786, 0.7094], ["O", 0.5582, 0.2308, 0.0264], ["O", 0.3584, 0.6155, 0.4539], ["O", 0.0354, 0.1778, 0.582], ["Ge", 0.0402, 0.3072, 0.5208], ["O", 0.5745, 0.1049, 0.5592], ["O", 0.0912, 0.2995, 0.3869], ["O", 0.6297, 0.4836, 0.7181], ["O", 0.1575, 0.2572, 0.9883], ["O", 0.1287, 0.3859, 0.5986], ["O", 0.1788, 0.9773, 0.098], ["O", 0.2733, 0.9076, 0.8953], ["O", 0.1955, 0.592, 0.7003], ["O", 0.1194, 0.1537, 0.2094], ["O", 0.991, 0.4996, 0.7444], ["O", 0.9306, 0.1144, 0.7842], ["Ge", 0.7762, 0.883, 0.0451], ["Ge", 0.3837, 0.2886, 0.5367], ["Ge", 0.5298, 0.1616, 0.682], ["O", 0.0174, 0.3403, 0.1523], ["O", 0.4675, 0.2871, 0.6521], ["O", 0.2923, 0.181, 0.5606], ["O", 0.1032, 0.8182, 0.7574], ["O", 0.8369, 0.324, 0.7644], ["O", 0.5336, 0.492, 0.5022], ["Ge", 0.6768, 0.5679, 0.8201], ["Ge", 0.1273, 0.4683, 0.7146], ["Ge", 0.3113, 0.6171, 0.3201], ["Si", 0.4103, 0.5282, 0.5368], ["O", 0.907, 0.758, 0.8554], ["O", 0.0701, 0.7949, 0.4707], ["O", 0.2108, 0.1811, 0.7788], ["O", 0.4118, 0.6879, 0.2487], ["O", 0.7552, 0.5392, 0.5187], ["O", 0.42, 0.579, 0.658], ["O", 0.3735, 0.2853, 0.9118], ["O", 0.2021, 0.4095, 0.8202], ["O", 0.4876, 0.7357, 0.0502], ["O", 0.3114, 0.0642, 0.2873], ["Ge", 0.7928, 0.3338, 0.2758], ["Ge", 0.9435, 0.7297, 0.4606], ["Ge", 0.4629, 0.6149, 0.9769], ["Ge", 0.2346, 0.8741, 0.7608], ["O", 0.9677, 0.5897, 0.4629], ["O", 0.9728, 0.392, 0.941], ["O", 0.6885, 0.9055, 0.5181], ["O", 0.3037, 0.4911, 0.2562], ["O", 0.3399, 0.122, 0.0699], ["O", 0.8088, 0.9935, 0.9583], ["O", 0.51, 0.4369, 0.2583], ["Ge", 0.8979, 0.4338, 0.8298], ["Ge", 0.3782, 0.944, 0.323], ["O", 0.9443, 0.1679, 0.0082], ["O", 0.4404, 0.8928, 0.2037], ["Ge", 0.9267, 0.0617, 0.916], ["O", 0.7693, 0.9047, 0.7349], ["Ge", 0.0221, 0.2868, 0.0202], ["Ge", 0.6499, 0.4658, 0.579], ["O", 0.5517, 0.2143, 0.2305], ["O", 0.1798, 0.6685, 0.3124], ["O", 0.4722, 0.9494, 0.429], ["O", 0.6429, 0.1913, 0.7623]]}, "structure_after_r2scan": {"lattice_angstrom": [[12.143, 0.055, -0.161], [0.055, 12.788, -0.024], [-0.161, -0.024, 12.006]], "sites_fractional": [["Si", 0.6427, 0.223, 0.1295], ["Ge", 0.7418, 0.2595, 0.6814], ["Ge", 0.2407, 0.0841, 0.1715], ["Ge", 0.2175, 0.8754, 0.0171], ["Ge", 0.5961, 0.0063, 0.471], ["O", 0.3314, 0.4086, 0.5315], ["O", 0.7262, 0.3233, 0.1449], ["O", 0.3613, 0.6302, 0.8823], ["Ge", 0.3185, 0.6377, 0.7422], ["O", 0.3647, 0.3348, 0.1266], ["O", 0.5954, 0.5844, 0.9322], ["O", 0.9224, 0.9842, 0.5802], ["Ge", 0.7266, 0.0196, 0.2394], ["O", 0.9133, 0.3753, 0.5199], ["O", 0.4567, 0.2597, 0.4177], ["O", 0.4287, 0.0804, 0.7414], ["O", 0.0717, 0.8779, 0.2611], ["O", 0.4354, 0.5194, 0.0706], ["O", 0.8964, 0.2329, 0.2988], ["Ge", 0.9266, 0.111, 0.6349], ["O", 0.8634, 0.771, 0.5659], ["Ge", 0.813, 0.8963, 0.5924], ["Ge", 0.9282, 0.8691, 0.2441], ["Ge", 0.8679, 0.4892, 0.4507], ["O", 0.6868, 0.3271, 0.3709], ["O", 0.2425, 0.9781, 0.6624], ["O", 0.1097, 0.7898, 0.9834], ["O", 0.7239, 0.1235, 0.146], ["O", 0.8039, 0.1703, 0.5923], ["Ge", 0.5478, 0.3174, 0.3289], ["O", 0.8608, 0.9855, 0.2862], ["Ge", 0.4169, 0.2359, 0.0423], ["Ge", 0.7748, 0.7936, 0.8191], ["O", 0.8957, 0.8504, 0.102], ["O", 0.8525, 0.4554, 0.3087], ["O", 0.7063, 0.6912, 0.754], ["O", 0.2806, 0.8474, 0.3872], ["Si", 0.4134, 0.7746, 0.1606], ["O", 0.6399, 0.0557, 0.3447], ["Si", 0.4014, 0.4479, 0.1735], ["O", 0.804, 0.5229, 0.881], ["Ge", 0.028, 0.835, 0.872], ["O", 0.0215, 0.9689, 0.9042], ["Ge", 0.2953, 0.1032, 0.6813], ["Ge", 0.2342, 0.27, 0.8667], ["O", 0.6828, 0.9182, 0.1491], ["O", 0.7093, 0.8124, 0.9456], ["O", 0.6683, 0.3329, 0.5838], ["O", 0.2901, 0.7976, 0.1119], ["Ge", 0.0383, 0.2504, 0.2674], ["Ge", 0.1515, 0.799, 0.3525], ["O", 0.885, 0.7653, 0.3277], ["O", 0.3199, 0.7694, 0.7039], ["O", 0.5606, 0.2254, 0.0198], ["O", 0.3399, 0.5977, 0.4506], ["O", 0.0331, 0.1815, 0.5765], ["Ge", 0.0404, 0.3088, 0.5225], ["O", 0.5809, 0.1062, 0.5662], ["O", 0.0978, 0.3024, 0.3898], ["O", 0.6261, 0.4921, 0.7213], ["O", 0.1555, 0.2395, 0.9816], ["O", 0.1314, 0.3808, 0.6054], ["O", 0.1797, 0.9884, 0.0875], ["O", 0.2817, 0.9064, 0.891], ["O", 0.188, 0.5853, 0.7131], ["O", 0.1228, 0.1495, 0.219], ["O", 0.989, 0.4935, 0.7444], ["O", 0.9233, 0.1236, 0.78], ["Ge", 0.7723, 0.8988, 0.039], ["Ge", 0.3839, 0.2819, 0.538], ["Ge", 0.5318, 0.1596, 0.6903], ["O", 0.0258, 0.3324, 0.1514], ["O", 0.4641, 0.279, 0.661], ["O", 0.2971, 0.1732, 0.5539], ["O", 0.1023, 0.8274, 0.7496], ["O", 0.8345, 0.3275, 0.7645], ["O", 0.5268, 0.4893, 0.5012], ["Ge", 0.6821, 0.5734, 0.822], ["Ge", 0.1272, 0.4627, 0.7219], ["Ge", 0.302, 0.6126, 0.311], ["Si", 0.4005, 0.5171, 0.5351], ["O", 0.9113, 0.7605, 0.8543], ["O", 0.0753, 0.7828, 0.4729], ["O", 0.2071, 0.1734, 0.7672], ["O", 0.4081, 0.6825, 0.2522], ["O", 0.7514, 0.5345, 0.5192], ["O", 0.409, 0.5701, 0.6579], ["O", 0.3727, 0.264, 0.9056], ["O", 0.2029, 0.3977, 0.8264], ["O", 0.4881, 0.7356, 0.058], ["O", 0.3081, 0.0459, 0.2958], ["Ge", 0.7957, 0.3328, 0.2761], ["Ge", 0.9446, 0.7272, 0.4573], ["Ge", 0.4684, 0.6196, 0.9817], ["Ge", 0.2385, 0.8719, 0.7537], ["O", 0.9608, 0.5917, 0.4617], ["O", 0.9765, 0.3854, 0.9419], ["O", 0.6952, 0.9126, 0.5087], ["O", 0.2958, 0.495, 0.2383], ["O", 0.3495, 0.1252, 0.0888], ["O", 0.8, 0.006, 0.9527], ["O", 0.5029, 0.4335, 0.2647], ["Ge", 0.8974, 0.432, 0.8316], ["Ge", 0.3787, 0.9332, 0.336], ["O", 0.9411, 0.1667, 0.0081], ["O", 0.4545, 0.8801, 0.2254], ["Ge", 0.9211, 0.0658, 0.9113], ["O", 0.7722, 0.9019, 0.7314], ["Ge", 0.023, 0.2786, 0.0173], ["Ge", 0.6459, 0.4662, 0.5812], ["O", 0.5496, 0.2224, 0.2245], ["O", 0.1739, 0.6735, 0.2974], ["O", 0.4667, 0.9506, 0.4508], ["O", 0.6504, 0.1917, 0.7674]]}, "run_times": ["r²SCAN and HSE06 on the channel's crystal in our DFT code (8 atoms): 8 s on 16 vCPUs (Intel Xeon).", "melt, quench and vibrations of the glass with PET-MAD, 6 runs (114 atoms): 1,705 to 5,040 s each on 4 vCPUs (AMD EPYC, Intel Xeon).", "r²SCAN relaxation of the glass in our DFT code, 6 runs (114 atoms): 172 to 354 s each on 16 vCPUs (AMD EPYC, Intel Xeon).", "levels of the glass in our DFT code, once with HSE06 and twice with dielectric-dependent PBE0, 6 runs (114 atoms): 438 to 730 s each on 16 vCPUs (AMD EPYC, Intel Xeon).", "melt and quench of the insulator on the channel with PET-MAD, 10 runs (288 atoms): 1,258 to 2,135 s each on 16 vCPUs (AMD EPYC).", "r²SCAN relaxation of the stack in our DFT code, 10 runs (384 atoms): 231 to 1,020 s each on 16 vCPUs (Intel Xeon)."]}